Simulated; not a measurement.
{"formula": "Y2MnCoGe2C", "space_group": "Cm", "property": "plasma frequency and Fermi velocity", "method": {"name": "r²SCAN", "program": "The DFT code and BoltzTraP2 26.3.1", "known_error": "In our tests on 28 metals, its plasma frequencies missed the measured ones by 13% in the median and were mostly too high, most of all in the magnets Fe and FeSn, at 1.7 and 2.6 times the measured."}, "notes": ["BoltzTraP2 interpolated the bands from 713 irreducible k-points. The sums over the Fermi surface are at 300 K, without spin–orbit coupling. The plasma frequency is Drude's, unscreened. All electrons are taken to have one mean free path λ, which isn't calculated. Correlations that make electrons heavier are left out.", "These are the figures of the magnetic order that is given, and can change much with that order.", "The remaining notes are on the crystal's structure and ground state.", "r²SCAN puts the magnetic metals Cr, Fe and Co too low in energy beside many of their compounds, so one that has been made can seem unstable, most of all where that element is among its competing phases.", "r²SCAN can give a metal moments that are too large, or that the real one lacks, and can choose the wrong order."], "structure": {"cell": {"a": 10.789, "b": 3.909, "c": 6.907, "beta": 127.31}, "sites": [["Y", "2a", 0, 0, 0], ["Y", "2a", 0.1257, 0, 0.579], ["Mn", "2a", 0.3659, 0, 0.206], ["Co", "2a", 0.7592, 0, 0.3723], ["Ge", "2a", 0.4054, 0, 0.5962], ["Ge", "2a", 0.7087, 0, 0.975], ["C", "2a", 0.5659, 0, 0.2927]], "relaxed_in": "r²SCAN", "starting_structure": "a calculated one from the Open Quantum Materials Database"}, "values": {"plasma_frequency_eV": 1.86, "rms_fermi_velocity_1e5_m_per_s": 2.19, "resistivity_times_mean_free_path_1e-16_ohm_m2": 34.4, "lowest_plasma_frequency_eV": 1.11, "highest_plasma_frequency_eV": 2.3, "resistivity_times_mean_free_path_along_best_axis_1e-16_ohm_m2": 23.2, "resistivity_times_mean_free_path_along_worst_axis_1e-16_ohm_m2": 79.3}, "ground_state": {"method": "r²SCAN", "program": "dft", "energy_above_hull_meV_per_atom": 8, "magnetic_order": "antiferromagnetic"}, "notes_on_the_results": {"notes": ["The plasma frequency is 2.30 eV along b, 1.96 at 4° from the normal to the ab plane and 1.11 at 4° from a, with a root mean square of 1.86. On their own k-mesh, these sums have 0.46 states per eV and atom at the Fermi level.", "The resistivity times λ is 23.2 × 10⁻¹⁶ Ω m² along b, 31.9 at 3° from the normal to the ab plane and 79.3 at 3° from a, with a harmonic mean of 34.4."]}, "run_times": {"this_property": ["r²SCAN single point with band energies, 6 runs (14 atoms, 432 k-points, spin-polarised): from 72 s (bands at 111 k-points) to 1.7 min (bands at 356 k-points) on 16 vCPUs (AMD EPYC), summing to 9.0 min.", "BoltzTraP2, band interpolation and Boltzmann transport, 3 runs (14 atoms, 10 bands): from 3 s (111 irreducible k-points) to 4 s (713 irreducible k-points) on 4 vCPUs (AMD EPYC), summing to 11 s.", "Together these used 2.4 vCPU-hours."]}}